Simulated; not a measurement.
{"formula": "La2PtP2", "space_group": "P6_3/mmc", "property": "optical response and colour of a metal", "method": {"name": "r²SCAN", "program": "dft", "known_error": "In our tests on 21 metals, its reflectance near 633 nm missed the measured one by 4 percentage points in the median, but by 19 to 28 in copper, TiN and AuAl₂, and in an earlier test by 38 in VN."}, "notes": ["The spectrum is that of independent particles, without local fields or spin–orbit coupling. The free electrons' damping isn't calculated, but taken as 0.1 eV. The transitions between bands are smeared by 0.1 eV, and their lifetimes, which would smooth peaks and dips, are left out.", "A reflectance is a flat surface's at normal incidence, and the colour is that of its mirror reflection in daylight. They and ε are means over polarisations. The film is free-standing and has that mean ε, and the sunlight is AM1.5G. The sphere is far smaller than the wavelength, and a value for a range is a mean over photon energy. The dip is the lowest clear local minimum from 390 to 750 nm, and its place is only rough.", "r²SCAN misplaces the f levels of La, so the transitions from or to them are unreliable.", "The lowest plasmon is taken as the first energy at which ε₁ rises through zero with an ε₂ under 2, or under 5 if that zero is sharp. The strongest peak of energy loss can lie far higher. Over 8 eV ε₁ often grazes zero, so the plasmon can be many eV wide, and another zero could have counted. Its energy hasn't been tested against measurement."], "structure": {"cell": {"a": 4.24, "c": 15.309}, "sites": [["La", "4f", "1/3", "2/3", 0.6159], ["Pt", "2b", 0, 0, 0.25], ["P", "2a", 0, 0, 0], ["P", "2c", "1/3", "2/3", 0.25]], "relaxed_in": "r²SCAN", "starting_structure": "a calculated one, made by putting other elements into a structure from the Materials Project or the Crystallography Open Database and relaxing it with the learned potential PET-OMat"}, "values": {"unscreened_plasma_energy_of_free_electrons_eV": 2.0, "least_unscreened_plasma_energy_over_polarisations_eV": 1.48, "polarisation_of_plasmon_and_onset": "across c", "lowest_plasmon_eV": 14.81, "interband_onset_eV": null, "reflectance_percent": {"450 nm": 33, "550 nm": 38, "633 nm": 39, "650 nm": 39}, "permittivity_at_633_nm": {"ε1": 7.7, "ε2": 11}, "dip_in_reflectance": {"wavelength_nm": 390, "reflectance_percent": 32}, "interband_ε2": {"0.5 eV": 11, "0.75 eV": 6.5, "1 eV": 7.1, "1.25 eV": 11, "1.5 eV": 13, "2 eV": 11, "3 eV": 8.9, "5 eV": 8.1}, "colour_CIELAB": {"L*": 68, "a*": -1, "b*": 5, "C*": 6}, "sunlight_absorbed_by_an_opaque_piece_percent": 62, "daylight_through_a_10_nm_film_percent": 38, "width_of_hyperbolic_range_eV": 0.0, "absorption_of_a_small_sphere_in_water_um2_per_um3": {"400 to 700 nm": 12, "700 to 1350 nm": 4.7}, "mean_interband_ε2_from_800_to_2500_nm": 9.3}, "ground_state": {"method": "r²SCAN", "program": "dft", "energy_above_hull_meV_per_atom": 7, "magnetic_order": "none"}, "notes_on_the_results": {"notes": ["The free electrons' plasma energy is 2.00 eV (2.2 across c and 1.5 along c). The plasmon is given for light polarised across c, where the crystal conducts best. That polarisation's ε₁ first rises through zero at 0.57 eV, but with an ε₂ of 17 that is too damped to count as a plasmon. The lowest zero that is sharp, or has little loss, is the plasmon at 14.81 eV.", "Up to 8 eV, the mean ε₂ of the transitions between bands has local peaks of 14 at 1.4 eV, 14 at 3.8 eV and 9.2 at 6.2 eV. For light polarised across c, the ε₂ of the transitions between bands is already over 1 at 0.3 eV, the lowest energy that is looked at, so no onset is given. A clear window, in which it stays under 1 just above the plasmon, is looked for only where the plasmon lies under 5 eV.", "At 633 nm, by axis, ε is 9.4 + 8.4i across c and 4.3 + 18i along c. Depending on the polarisation, it reflects 34% across c and 48% along c, a contrast of 14 points.", "The absorption of a small sphere of it in water has no strong, clear peak between 0.5 and 5 eV, but rises to 49 μm² per μm³ by 5 eV. The sphere's plasmon needs ε₁ near −3.5 and a small ε₂.", "From 6.36 eV to 6.64 eV, ε₁ is negative for one polarisation and positive for another, and that is the widest of several such stretches. But to count as hyperbolic it has to be larger in size than ε₂ in both, and no such range is 0.05 eV wide. Within that stretch it comes nearest at 6.58 eV, where ε is −0.66 + 8.5i across c and 0.85 + 9.3i along c."]}, "run_times": {"this_property": ["r²SCAN single point with independent-particle optics (10 atoms, 300 k-points, 176 bands, k·p interpolation between the k-points): 1.9 min on 4 vCPUs (AMD EPYC)."]}}